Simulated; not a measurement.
{"material": "amorphous Hf₂Si₂O₅N₂", "defect": "N vacancy", "method": "These results are calculated by density functional theory, in the hybrid HSE06 unless a key names another functional. The film is modelled by 6 periodic cells, with no surface, which were chosen from 12 for a low energy, a wide gap and few dangling bonds. First the learned potential PET-MAD-S 1.6 quenched them from the melt at about 70 K/ps, with springs to keep hot anions from pairing. r²SCAN then aged each by keeping whichever of over 100 local disturbances lowered it, and r²SCAN+rVV10 relaxed it to zero stress. Plain r²SCAN then relaxed its atoms once more. Each site is a random N atom of a cell. The film only relaxes about the defect, and isn't melted or annealed with it. The search can move the defect by a bond or more, and to another place at each charge. Our plane-wave PAW DFT code relaxed each charge at fixed volume and spin, first in r²SCAN (500 eV) from distorted starts and from the neighbouring charges' structures, and then in HSE06 (450 eV) from the best of those, at Γ. Spin–orbit coupling and zero-point motion are left out. Charged cells have Kumagai and Oba's correction, and vertical levels that of Gake et al., both in our own code, with the film's dielectric constants from perturbation theory in r²SCAN, at Γ in one to three of its cells. A carrier that is trapped away from the defect gets a point charge of its own, even in a neutral cell. With a distant carrier the correction is rough, and can be off by more than the error stated below.", "known_error": "In our tests, mostly on vacancies, H and main-group guests in oxides and nitrides, a site's thermodynamic level in HSE06 moved by 0.05 eV in VASP at the same structures (root mean square), by 0.2 in a cell four times as large, and by 0.2 with 60% more starts, which moved a mean of six sites by 0.1. Most hardly moved, and a few by 1 eV or more. Those starts moved HSE06's vertical levels by 0.4 eV, and formation energies in both HSE06 and r²SCAN by 0.2, apart from two sites in Si₃N₄. Where we compared them, HSE06's gaps of such cells lay from about 1.5 eV under measured ones (SiO₂ and AlN) to about 1 over (Nb₂O₅), so whether a level near an edge is in a real film's gap isn't settled.", "check_against_measurements": "We found no measured level of an identified defect in an amorphous nitride. In HSE06, eleven vertical levels in amorphous oxides were 0.9 eV from measured absorption, photoemission and detrapping energies (root mean square), which misses our bar of 0.6, though an absorption also has the attraction that these leave out. The error in a change was 1.2 eV, against 2.1 for predicting none. HSE06's thermodynamic levels in two silicate glasses failed against redox potentials in melts: under 80% of pairs were in order, and changes were worse than predicting none. A melt compensates each charge and these cells don't, and the errors follow the defect's charge, by about 1 eV for each unit.", "definitions": "A level is the Fermi level at which two relaxed charges are equal in energy, whatever barrier lies between them. A vertical level keeps the atoms of its first charge, and has no attraction between electron and hole. Each method's edges are its own highest filled and lowest empty levels of the same cell with nothing added. They can be tail states, and they and the film's own traps can lie on the miscoordinated atoms that a fast quench leaves. U is the level at which a charge gains an electron less that at which it loses one. It is given only at sites where every carrier is on or beside the defect, so its mean needn't be the difference of the mean levels. A carrier counts as spread if under about half of it lies in a sphere of 15 atoms' volume. So small a cell can't hold a shallow, hydrogen-like state. A state with no unpaired electron is spin-restricted. Each method has its own state of each charge, which is the lowest that it found, except that one with a spread carrier has to be 0.7 eV lower to count, and one with a carrier trapped elsewhere 0.5 eV. Charges that weren't tried can be lower, as the film itself can trap further carriers. A bond is any contact within 0.45 Å of the covalent radii's sum that no third atom bridges at over 80°. But two cations, or two anions, that have two N or O neighbours in common count as bonded only if they share a filled orbital near the gap. Formation energies have the Fermi level at the method's own valence edge, and exchange atoms with N₂ molecules. They leave out what the glass itself gained, where undoing the defect shows a gain. That as first relaxed is of the vacancy where it was made, with no search. An atom's spin or share is that in its Voronoi cell. Where a state lists contacts between the film's cations, two that have an N or O neighbour in common appear only if they share a filled orbital near the gap. A real bond can be missing from that list.", "charges_tried": ["+3", "+2", "+1", "0", "−1"], "site": "5 of 6", "place_angstrom": [8.84, 2.13, 9.4], "bonds_of_the_N_that_was_there_in_r2scan": "Si at 1.70, Si at 1.71, Hf at 2.20 Å", "the_host_cells_atoms_by_number_of_bonds_in_r2scan": {"Hf": {"4": 2, "5": 2, "6": 10, "7": 6}, "N": {"3": 11, "4": 8, "5": 1}, "O": {"2": 23, "3": 24, "4": 3}, "Si": {"4": 20}}, "structure_before_relaxing_made_from_the_r2scan_host": {"lattice_angstrom": [[10.618, -0.481, -0.106], [-0.513, 11.614, -0.284], [-0.089, -0.256, 11.61]], "positions_angstrom": {"Hf1": [6.09, 10.87, 4.7], "Hf2": [5.88, 0.7, 11.68], "Hf3": [9.76, 3.67, 6.21], "Hf4": [1.76, 4.45, 9.17], "Hf5": [2.47, 8.96, 8.69], "Hf6": [9.91, 1.91, 2.24], "Hf7": [1.46, 0.13, 4.27], "Hf8": [2.86, 9.08, 4.97], "Hf9": [1.27, 7.53, 0.09], "Hf10": [4.61, 1.4, 3.72], "Hf11": [6.99, 8.47, 8.68], "Hf12": [1.08, 6.0, 3.4], "Hf13": [9.9, 6.25, 8.95], "Hf14": [1.81, 0.58, 9.73], "Hf15": [5.32, -0.4, 8.41], "Hf16": [8.43, -0.03, 9.3], "Hf17": [5.89, 6.72, 4.88], "Hf18": [1.42, 6.44, 6.51], "Hf19": [10.07, 9.62, 10.82], "Hf20": [10.38, 9.17, 7.0], "N21": [6.14, 7.63, 6.65], "N22": [10.36, 0.13, 10.39], "N23": [6.43, 0.44, 9.86], "N24": [4.68, 5.22, 5.79], "N25": [2.71, 1.22, 2.49], "N26": [1.7, 9.86, 3.48], "N27": [3.56, 3.17, 3.98], "N28": [1.33, 4.07, 2.5], "N29": [8.08, 9.82, 10.1], "N30": [0.23, 5.09, 7.69], "N31": [3.77, 3.9, 9.77], "N32": [4.62, 10.05, 6.0], "N33": [4.44, 7.88, 3.98], "N34": [3.41, 7.6, 6.94], "N35": [6.13, 10.68, 0.53], "N36": [3.26, 1.52, 11.28], "N37": [-0.24, 3.24, 0.46], "N38": [10.15, 5.33, 4.83], "N39": [0.63, 1.97, 3.83], "O40": [10.26, 7.29, 3.1], "O41": [2.8, 5.41, 7.72], "O42": [8.35, 2.83, 2.98], "O43": [2.47, 7.1, 2.05], "O44": [5.02, 6.34, 1.87], "O45": [7.47, 2.22, 0.49], "O46": [5.77, 5.27, 11.04], "O47": [8.82, 7.84, 8.15], "O48": [6.4, 3.51, 9.19], "O49": [4.63, 1.17, 7.47], "O50": [4.69, 9.06, 8.51], "O51": [9.15, 0.14, 1.98], "O52": [9.87, 9.94, 2.9], "O53": [4.3, 8.8, 1.39], "O54": [5.83, 2.0, 2.27], "O55": [2.04, 4.97, 5.07], "O56": [7.78, 6.66, 4.2], "O57": [4.47, 3.91, 0.88], "O58": [8.12, 3.71, 7.21], "O59": [2.02, 1.0, 7.81], "O60": [5.23, 5.86, 8.55], "O61": [1.74, 7.43, 4.76], "O62": [2.45, 8.1, 10.43], "O63": [8.56, 4.93, 9.47], "O64": [5.99, 1.1, 5.02], "O65": [6.79, 4.5, 1.77], "O66": [2.13, 4.4, -0.09], "O67": [7.2, 9.95, 3.24], "O68": [10.13, 1.73, 6.39], "O69": [0.36, 5.96, 1.21], "O70": [8.37, 9.26, 0.91], "O71": [1.72, 9.71, 6.63], "O72": [3.01, 10.9, 9.09], "O73": [3.08, 0.7, 5.34], "O74": [7.27, -1.31, 8.09], "O75": [9.26, 10.97, 7.5], "O76": [0.87, 5.91, 10.16], "O77": [10.39, 10.8, 5.43], "O78": [0.55, 10.12, 9.12], "O79": [3.05, 3.07, 6.58], "O80": [-0.44, 8.03, 10.62], "O81": [4.67, 10.92, 3.02], "O82": [0.99, 2.65, 9.65], "O83": [9.69, 7.99, 5.55], "O84": [0.76, 7.8, 7.92], "O85": [1.76, -0.21, 0.22], "O86": [0.51, 9.14, 1.12], "O87": [6.41, 8.04, 10.59], "O88": [8.33, -0.1, 5.69], "O89": [3.76, 11.34, 0.65], "Si90": [7.13, 2.93, 1.91], "Si91": [9.35, 6.81, 4.5], "Si92": [3.2, 1.47, 6.83], "Si93": [5.55, 5.13, 0.95], "Si94": [10.17, 1.83, 10.39], "Si95": [4.04, 7.54, 2.38], "Si96": [8.38, 10.25, 2.23], "Si97": [0.35, 9.21, 2.73], "Si98": [4.81, 8.63, 6.88], "Si99": [9.75, 0.18, 6.35], "Si100": [8.0, 3.52, 8.86], "Si101": [7.07, 9.29, 11.37], "Si102": [0.84, 4.42, 0.93], "Si103": [4.27, 6.06, 7.24], "Si104": [4.78, 10.32, 1.49], "Si105": [3.4, 3.22, 11.27], "Si106": [2.08, 2.71, 3.21], "Si107": [3.43, 4.12, 5.36], "Si108": [5.3, 4.61, 9.61], "Si109": [2.92, 0.67, 0.92]}}, "gap_in_hse06_ev": 4.62, "gap_in_r2scan_ev": 3.65, "levels": [{"charges": "+3/+2", "above_valence_edge_in_hse06_ev": 1.83, "below_conduction_edge_in_hse06_ev": 2.79, "above_valence_edge_in_r2scan_ev": 1.16}, {"charges": "+2/+1", "above_valence_edge_in_hse06_ev": 1.87, "below_conduction_edge_in_hse06_ev": 2.75, "above_valence_edge_in_r2scan_ev": 1.33}, {"charges": "+1/0", "above_valence_edge_in_hse06_ev": 3.86, "below_conduction_edge_in_hse06_ev": 0.76, "above_valence_edge_in_r2scan_ev": 3.16}, {"charges": "0/−1", "above_valence_edge_in_hse06_ev": 3.63, "below_conduction_edge_in_hse06_ev": 0.99, "above_valence_edge_in_r2scan_ev": 3.02}, {"charges": "+1/−1", "above_valence_edge_in_hse06_ev": 3.74, "below_conduction_edge_in_hse06_ev": 0.88, "above_valence_edge_in_r2scan_ev": 3.09}], "vertical_levels": [{"from_charge": "+3", "to_charge": "+2", "above_valence_edge_in_hse06_ev": 3.53, "below_conduction_edge_in_hse06_ev": 1.09}, {"from_charge": "+2", "to_charge": "+3", "above_valence_edge_in_hse06_ev": 0.17, "below_conduction_edge_in_hse06_ev": 4.45}, {"from_charge": "+2", "to_charge": "+1", "above_valence_edge_in_hse06_ev": 3.21, "below_conduction_edge_in_hse06_ev": 1.41}, {"from_charge": "+1", "to_charge": "+2", "above_valence_edge_in_hse06_ev": 0.5, "below_conduction_edge_in_hse06_ev": 4.12}, {"from_charge": "+1", "to_charge": "0", "above_valence_edge_in_hse06_ev": 4.53, "below_conduction_edge_in_hse06_ev": 0.09}, {"from_charge": "0", "to_charge": "+1", "above_valence_edge_in_hse06_ev": 2.97, "below_conduction_edge_in_hse06_ev": 1.65}, {"from_charge": "−1", "to_charge": "0", "above_valence_edge_in_hse06_ev": 1.35, "below_conduction_edge_in_hse06_ev": 3.27}], "u_by_charge_in_hse06_ev": {"+2": 0.05, "+1": 1.99, "0": -0.24}, "neutral_formation_energy_as_first_relaxed_in_hse06_ev": 4.8, "neutral_formation_energy_as_first_relaxed_in_r2scan_ev": 4.89, "states_in_hse06": [{"charge": "+3", "unpaired_electrons": 0, "lowest_of_the_charges_tried_at_fermi_levels": "below 1.83 eV", "formation_energy_in_hse06_ev": -3.81, "formation_energy_in_r2scan_ev": -1.8, "correction_included_in_hse06_ev": 0.83, "N_atoms_that_moved_over_1.2_angstrom_and_may_have_moved_the_defect": 1, "unpaired_electrons_tried_in_either_method": [0], "starts": {"HSE06": 1, "r²SCAN": 10}, "largest_force_ev_per_angstrom": 0.038, "relaxed_positions_of_atoms_that_moved_over_0.15_angstrom": {"Hf9": [1.4, 7.45, 0.12], "Hf11": [6.93, 8.17, 8.52], "Hf14": [2.04, 0.48, 9.67], "Hf17": [5.86, 6.65, 4.74], "Hf19": [10.2, 9.41, 10.96], "N21": [6.01, 7.46, 6.63], "N22": [8.74, 2.12, 9.35], "N29": [8.47, 10.45, 10.47], "N37": [-0.39, 3.31, 0.47], "O44": [5.1, 6.34, 2.01], "O66": [2.06, 4.22, -0.09], "O67": [7.31, 10.07, 3.33], "O74": [7.37, -1.56, 8.23], "O75": [9.4, 11.11, 7.69], "O82": [0.82, 2.45, 9.74], "O85": [1.55, 0.07, 0.14], "O87": [6.75, 8.37, 10.48], "O88": [8.2, -0.08, 6.05], "Si94": [10.01, 2.27, 10.36], "Si101": [7.24, 9.62, 11.38]}}, {"charge": "+2", "unpaired_electrons": 1, "carriers": "on or beside the defect", "lowest_of_the_charges_tried_at_fermi_levels": "above 1.83 eV and below 1.87 eV", "formation_energy_in_hse06_ev": -1.99, "formation_energy_in_r2scan_ev": -0.64, "correction_included_in_hse06_ev": 0.29, "N_atoms_that_moved_over_1.2_angstrom_and_may_have_moved_the_defect": 1, "atoms_with_most_spin": [{"atom": "Si94", "spin": 0.46, "from_where_the_vacancy_was_made_angstrom": 1.6, "bonds": "N at 1.67, O at 1.68, N at 1.69 Å"}, {"atom": "Hf16", "spin": 0.12, "from_where_the_vacancy_was_made_angstrom": 2.1, "bonds": "N at 2.03, N at 2.06, O at 2.10, O at 2.13, N at 2.20 Å"}], "unpaired_electrons_tried_in_either_method": [1], "starts": {"HSE06": 1, "r²SCAN": 22}, "largest_force_ev_per_angstrom": 0.01, "relaxed_positions_of_atoms_that_moved_over_0.15_angstrom": {"Hf11": [7.0, 8.34, 8.53], "Hf14": [2.01, 0.52, 9.66], "Hf19": [10.18, 9.43, 10.94], "N22": [8.79, 2.23, 9.33], "N29": [8.4, 10.29, 10.43], "O47": [8.91, 7.94, 8.23], "O74": [7.37, -1.41, 8.23], "O75": [9.36, 11.12, 7.67], "O82": [0.93, 2.49, 9.7], "O85": [1.55, 0.07, 0.15], "O87": [6.66, 8.28, 10.48], "O88": [8.24, -0.1, 5.94], "O89": [3.64, 11.26, 0.62], "Si94": [10.06, 1.97, 10.38], "Si101": [7.19, 9.51, 11.39]}}, {"charge": "+1", "unpaired_electrons": 0, "carriers": "on or beside the defect", "lowest_of_the_charges_tried_at_fermi_levels": "above 1.87 eV and below 3.74 eV", "formation_energy_in_hse06_ev": -0.12, "formation_energy_in_r2scan_ev": 0.69, "correction_included_in_hse06_ev": 0.03, "N_atoms_that_moved_over_1.2_angstrom_and_may_have_moved_the_defect": 1, "unpaired_electrons_tried_in_either_method": [0, 2], "starts": {"HSE06": 1, "r²SCAN": 29}, "largest_force_ev_per_angstrom": 0.019, "relaxed_positions_of_atoms_that_moved_over_0.15_angstrom": {"Hf19": [10.11, 9.45, 10.89], "N22": [8.84, 2.19, 9.35], "N29": [8.23, 10.0, 10.2], "O85": [1.56, -0.02, 0.19], "O87": [6.51, 8.16, 10.52]}}, {"charge": "0", "unpaired_electrons": 1, "carriers": "on or beside the defect", "formation_energy_in_hse06_ev": 3.75, "formation_energy_in_r2scan_ev": 3.86, "N_atoms_that_moved_over_1.2_angstrom_and_may_have_moved_the_defect": 1, "atoms_with_most_spin": [{"atom": "Hf19", "spin": 0.31, "from_where_the_vacancy_was_made_angstrom": 4.9, "bonds": "O at 2.07, N at 2.09, O at 2.12, O at 2.14, O at 2.37, O at 2.53 Å"}, {"atom": "Hf14", "spin": 0.27, "from_where_the_vacancy_was_made_angstrom": 4.2, "bonds": "O at 2.00, O at 2.14, O at 2.18, O at 2.18, O at 2.25, N at 2.44 Å"}], "other_minima": [{"uncorrected_energy_over_this_in_hse06_ev": 1.05, "unpaired_electrons": 1}], "unpaired_electrons_tried_in_either_method": [1], "starts": {"HSE06": 2, "r²SCAN": 29}, "largest_force_ev_per_angstrom": 0.033, "relaxed_positions_of_atoms_that_moved_over_0.15_angstrom": {"Hf16": [8.36, 0.13, 9.31], "N22": [8.81, 2.24, 9.34], "N29": [8.17, 9.99, 10.13], "O82": [0.94, 2.51, 9.73], "O85": [1.61, 0.02, 0.19], "O87": [6.5, 8.16, 10.53], "Si94": [10.04, 1.76, 10.44]}}, {"charge": "−1", "unpaired_electrons": 0, "carriers": "on or beside the defect", "lowest_of_the_charges_tried_at_fermi_levels": "above 3.74 eV", "formation_energy_in_hse06_ev": 7.37, "formation_energy_in_r2scan_ev": 6.87, "correction_included_in_hse06_ev": 0.08, "shortest_new_or_shortened_unbridged_contacts_between_the_films_cations": ["Hf3–Si100 at 2.54 Å"], "unpaired_electrons_tried_in_either_method": [0], "starts": {"HSE06": 1, "r²SCAN": 27}, "largest_force_ev_per_angstrom": 0.034, "relaxed_positions_of_atoms_that_moved_over_0.15_angstrom": {"Hf2": [6.06, 0.64, 11.77], "Hf3": [9.35, 3.88, 6.22], "Hf4": [1.55, 4.42, 9.12], "Hf11": [7.08, 8.25, 8.7], "Hf13": [9.84, 6.39, 8.8], "Hf16": [8.49, -0.19, 9.42], "Hf17": [6.07, 6.56, 5.09], "Hf18": [1.19, 6.43, 6.39], "Hf20": [10.39, 9.31, 6.95], "N22": [10.45, 0.0, 10.45], "N24": [4.54, 5.24, 5.9], "N29": [8.13, 9.72, 10.22], "N30": [-0.02, 5.17, 7.65], "N31": [3.63, 3.9, 9.69], "N33": [4.51, 7.71, 3.99], "N36": [3.11, 1.57, 11.27], "N37": [-0.19, 3.1, 0.52], "O41": [2.54, 5.47, 7.67], "O44": [4.99, 6.4, 1.6], "O45": [7.61, 2.2, 0.62], "O46": [5.81, 5.08, 10.89], "O47": [8.99, 8.22, 8.1], "O48": [6.17, 3.96, 8.5], "O56": [7.8, 6.88, 4.09], "O58": [7.39, 5.03, 6.15], "O60": [4.81, 6.12, 8.67], "O62": [2.33, 7.96, 10.32], "O63": [7.81, 6.03, 8.66], "O68": [9.77, 1.92, 6.35], "O70": [8.34, 9.15, 1.02], "O74": [7.28, -1.42, 8.24], "O75": [9.29, 11.16, 7.53], "O76": [0.56, 5.8, 10.14], "O77": [10.32, 10.99, 5.42], "O88": [8.24, -0.14, 5.8], "Si94": [10.05, 1.7, 10.43], "Si99": [9.65, 0.32, 6.37], "Si100": [7.48, 4.61, 7.78], "Si103": [4.0, 6.12, 7.25], "Si108": [5.09, 4.72, 9.46]}}]}